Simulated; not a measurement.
{"material": "amorphous Ta₇₁Nb₂₁La₈ oxide", "family": "optical oxide films and glasses", "design": {"base": "Ta", "second": "Nb", "second_percent": 21, "third": "La", "third_percent": 8, "fourth": null, "fourth_percent": 0}, "nominal_atomic_percent": {"La": 2.34, "Nb": 6.14, "O": 70.76, "Ta": 20.76}, "method": "One cell of this glass, which learned potentials quenched from the melt and DFT then relaxed. One cell's values scatter about the glass's. Springs kept the hot anions from pairing. So fast a quench leaves more disorder than a real glass has, and the composition may really crystallise or unmix. VASP then calculated the cells in r²SCAN+rVV10 at one k-point, without spin. A cell counts as relaxed if no force is over 0.15 eV/Å. A learned potential proposes how the ions follow a strain or a field, and directions in which it slides are pinned. That can leave one cell's modulus a fifth too high. The moduli are Voigt's averages, an upper bound. Neighbours are counted within 1.32 times the cation's usual distance to its three nearest anions, and their means are over the cations. The mean bond length averages each kind of bond's median. The formation energy is from the elements' crystals and molecules, whose runs had their own cutoff and k-meshes, with no correction. The electrons' responses are plain r²SCAN's. The spectrum is of independent electrons on a finer mesh, with the empty bands raised by HSE06's shift. Tauc's line is fitted where α is 30,000 to 200,000 per cm, and no gap is given where it ends well below the cells' lowest transitions. The index is at 633 nm, from ε∞ in a finite field, with that spectrum's dispersion.", "check_against_measurements": {"summary": "Against measurements on dense films and bulk glasses of oxides and oxynitrides, this method's mean error, and its root-mean-square error in a change, were: density 1% low and 5% (45 cases); Young's modulus 18% low and 21% (29 cases); index 1% high and 3% (34 cases); dielectric constant κ 3% low and 37% (76 cases); Tauc gap 13% low and 23% (31 cases, and 1 with no value). Over amorphous materials of all sorts, they were 1% high and 2% for 50 bond lengths, and 1% high and 13% for 53 coordination numbers. No formation energy or thermal conductivity was compared.", "properties": {"density": {"bar": "met", "least_change_taken_as_resolved": "12%"}, "Young's modulus": {"bar": "missed, with an error in a change of 21% (23% among films), against a bar of 11% and 64% for predicting no change", "least_change_taken_as_resolved": "26%"}, "refractive index": {"bar": "missed, with an error in a change of 4.1% among films, against a bar of 3.5% and 19% for predicting no change", "least_change_taken_as_resolved": "7%"}, "dielectric constant κ": {"bar": "missed, with an error in a change of 37% (45% among films), against a bar of 15% and 90% for predicting no change", "least_change_taken_as_resolved": "57%"}, "Tauc gap": {"bar": "missed, with an error in a change of 23%, against a bar of 9% and 39% for predicting no change", "least_change_taken_as_resolved": "26%"}, "mean bond length": {"bar": "missed, with an error in a change of 2.7% among films, against a bar of 2% and 22% for predicting no change", "least_change_taken_as_resolved": "4%"}, "mean coordination number": {"bar": "missed, with an error in a change of 13% (15% among films), against a bar of 10% and 69% for predicting no change", "least_change_taken_as_resolved": "17%"}}}, "atoms_in_the_cell": {"La": 3, "Nb": 6, "O": 72, "Ta": 21}, "density_g_per_cm3": 6.796, "youngs_modulus_gpa": 76.829, "mean_coordination": 5.833, "mean_bond_length_angstrom": 2.037, "formation_energy_ev_per_atom": -3.07, "bulk_modulus_gpa": 59.065, "shear_modulus_gpa": 29.936, "failures": [], "structure_from_the_learned_potential": {"cubic_cell_side_angstrom": 11.379, "positions_angstrom": {"La": [[8.658, 2.28, 1.178], [6.455, 7.884, 6.19], [10.364, 4.988, 7.029]], "Nb": [[9.056, 7.575, 9.064], [0.763, 5.361, 3.963], [8.266, 10.651, 10.848], [4.012, 7.726, 8.659], [6.124, 10.941, 3.734], [11.173, 5.111, 10.562]], "O": [[6.025, 7.192, 1.393], [10.603, 8.741, 3.106], [0.58, 1.232, 11.334], [7.085, 10.384, 7.0], [4.092, 8.556, 6.953], [7.696, 0.156, 0.979], [10.579, 2.973, 5.784], [8.11, 7.014, 10.696], [5.29, 9.803, 4.926], [6.203, 4.322, 8.669], [7.618, 0.144, 4.584], [4.326, 11.334, 6.818], [5.791, 7.519, 8.498], [1.255, 7.058, 3.398], [10.489, 7.151, 5.649], [8.461, 9.008, 5.136], [1.267, 1.897, 4.306], [10.139, 5.456, 3.797], [0.662, 11.216, 8.89], [4.087, 8.014, 10.728], [9.022, 2.86, 3.632], [6.713, 9.417, 11.074], [6.37, 9.621, 2.413], [2.846, 0.966, 10.256], [6.417, 1.891, 6.813], [10.174, 0.241, 4.907], [10.801, 6.511, 0.397], [7.793, 2.769, 10.34], [9.037, 0.8, 7.394], [5.326, 1.76, 9.14], [4.951, 6.697, 4.187], [5.414, 2.034, 0.255], [10.804, 2.367, 9.004], [7.461, 0.33, 9.346], [10.526, 3.706, 0.352], [1.405, 3.574, 10.789], [2.859, 11.245, 4.399], [2.227, 2.817, 8.468], [9.73, 9.518, 0.28], [7.839, 6.544, 4.353], [1.799, 6.099, 10.568], [6.469, 4.841, 0.108], [8.073, 4.39, 5.743], [2.159, 8.708, 8.904], [4.471, 10.686, 0.638], [3.916, 2.992, 4.55], [0.952, 5.005, 5.697], [2.486, 1.964, 1.881], [8.267, 4.744, 1.878], [2.949, 6.143, 1.587], [2.97, 8.546, 4.591], [9.746, 5.495, 9.485], [10.928, 7.987, 8.824], [3.658, 8.459, 1.906], [5.0, 10.638, 9.292], [8.874, 7.345, 1.977], [8.381, 6.96, 7.49], [4.045, 4.117, 10.304], [1.622, 9.86, 6.577], [9.528, 0.781, 10.634], [5.45, 4.828, 6.224], [6.317, 4.265, 3.585], [10.324, 9.834, 7.004], [10.856, 1.774, 2.257], [8.579, 9.308, 9.246], [0.901, 4.085, 2.549], [3.388, 5.972, 8.33], [8.567, 3.381, 7.972], [2.95, 5.308, 4.015], [1.05, 8.49, 0.786], [4.933, 0.904, 3.248], [0.665, 4.972, 8.734]], "Ta": [[3.05, 1.593, 3.639], [6.901, 3.651, 7.079], [4.567, 0.612, 10.636], [0.615, 9.489, 8.137], [2.526, 7.403, 0.343], [8.293, 4.636, 3.82], [4.775, 4.729, 4.517], [5.872, 0.236, 7.884], [1.089, 1.589, 9.571], [0.769, 2.689, 1.207], [3.252, 7.199, 3.357], [3.32, 10.015, 5.762], [5.87, 3.475, 10.38], [10.54, 8.232, 1.297], [8.937, 1.774, 9.055], [7.54, 6.281, 0.899], [8.943, 10.751, 6.157], [9.454, 7.63, 4.269], [5.384, 9.019, 0.912], [2.507, 4.51, 9.27], [10.718, 1.914, 4.346]]}}, "structure_relaxed_by_dft": {"cubic_cell_side_angstrom": 11.313, "positions_angstrom": {"La": [[8.52, 2.255, 1.279], [6.44, 7.901, 6.079], [10.284, 5.142, 7.043]], "Nb": [[8.961, 7.591, 9.029], [0.827, 5.118, 4.264], [8.147, 10.585, 10.883], [3.97, 7.656, 8.519], [6.252, 10.863, 3.525], [11.067, 5.051, 10.531]], "O": [[5.899, 7.045, 1.349], [10.594, 8.737, 3.132], [0.57, 1.124, 0.001], [7.036, 10.419, 6.924], [4.073, 8.453, 6.784], [7.584, 0.077, 1.193], [10.987, 3.565, 5.294], [7.996, 7.0, 10.627], [5.337, 9.831, 4.787], [6.154, 4.313, 8.671], [7.686, 0.207, 4.457], [4.269, 11.274, 6.711], [5.758, 7.545, 8.426], [1.113, 6.782, 3.386], [10.435, 7.343, 5.808], [8.413, 9.075, 5.085], [1.447, 1.723, 4.322], [10.091, 5.627, 3.92], [0.678, 11.088, 8.81], [4.029, 7.921, 10.605], [9.054, 2.93, 3.616], [6.597, 9.383, 10.989], [6.303, 9.361, 2.371], [2.834, 0.924, 10.269], [6.382, 1.944, 6.794], [10.168, 0.607, 5.016], [10.721, 6.434, 0.451], [7.716, 2.785, 10.334], [8.936, 0.843, 7.422], [5.236, 1.767, 9.1], [4.814, 6.556, 4.053], [5.406, 1.956, 0.295], [10.726, 2.291, 9.061], [7.347, 0.343, 9.392], [10.445, 3.632, 0.397], [1.401, 3.514, 10.792], [2.984, 11.048, 4.113], [2.211, 2.733, 8.43], [9.632, 9.464, 0.323], [7.795, 6.602, 4.385], [1.704, 6.027, 10.427], [6.432, 4.745, 0.192], [8.124, 4.404, 5.76], [2.148, 8.605, 8.743], [4.383, 10.563, 0.692], [4.028, 2.869, 4.534], [1.104, 5.507, 5.983], [2.535, 2.045, 1.829], [8.297, 4.76, 1.901], [2.773, 6.004, 1.503], [2.907, 8.413, 4.466], [9.655, 5.526, 9.464], [10.837, 7.918, 8.693], [3.533, 8.296, 1.829], [4.928, 10.549, 9.194], [8.778, 7.351, 1.97], [8.281, 6.947, 7.464], [3.961, 4.101, 10.326], [1.651, 9.846, 6.428], [9.388, 0.794, 10.725], [5.483, 4.857, 6.186], [6.369, 4.222, 3.595], [10.271, 9.886, 6.889], [10.758, 1.561, 2.209], [8.558, 9.341, 9.244], [0.606, 3.714, 2.817], [3.372, 5.865, 8.237], [8.562, 3.391, 7.984], [2.856, 5.072, 3.989], [1.004, 8.449, 0.725], [5.072, 0.895, 3.09], [0.59, 4.796, 8.716]], "Ta": [[3.177, 1.525, 3.521], [6.901, 3.69, 7.083], [4.556, 0.533, 10.605], [0.594, 9.411, 7.945], [2.445, 7.342, 0.27], [8.34, 4.707, 3.844], [4.799, 4.645, 4.488], [5.78, 0.273, 7.801], [1.09, 1.496, 9.537], [0.755, 2.627, 1.176], [3.063, 7.001, 3.265], [3.352, 9.91, 5.579], [5.769, 3.432, 10.36], [10.459, 8.183, 1.337], [8.844, 1.773, 9.096], [7.485, 6.232, 0.904], [8.886, 10.848, 6.054], [9.486, 7.654, 4.331], [5.268, 8.861, 0.881], [2.471, 4.45, 9.196], [10.877, 2.082, 4.129]]}}, "run_times": ["melt and quench on the learned potential PET-MAD-S 1.6 (with VASP's single points, to correct its pressure), 6 runs (96 to 102 atoms): 6,714 to 12,740 s each on 4 vCPUs (AMD EPYC).", "r²SCAN+rVV10 relaxation in VASP, 6 runs (96 to 102 atoms): 1,223 to 3,058 s each on 16 vCPUs (AMD EPYC, Intel Xeon).", "r²SCAN response to a field in VASP, 4 runs (96 to 102 atoms): 2,504 to 6,392 s each on 16 vCPUs (AMD EPYC, Intel Xeon).", "r²SCAN+rVV10 force constants in VASP, 4 runs (96 to 102 atoms): 564 to 1,455 s each on 16 vCPUs (AMD EPYC, Intel Xeon).", "r²SCAN+rVV10 elastic constants in VASP, 5 runs (96 to 102 atoms): 1,290 to 1,812 s each on 16 vCPUs (AMD EPYC, Intel Xeon).", "HSE06 levels in VASP, 4 runs (96 to 102 atoms): 293 to 440 s each on 16 vCPUs (AMD EPYC, Intel Xeon).", "r²SCAN optical spectrum in VASP, 4 runs (96 to 102 atoms): 567 to 1,364 s each on 16 vCPUs (AMD EPYC, Intel Xeon).", "r²SCAN response to a field in VASP (again, by damped steps, as the Born charges had missed their sum rule) (102 atoms): 5,644 s on 16 vCPUs (AMD EPYC).", "r²SCAN+rVV10 elastic constants in VASP, with no result: 1,855 s on 16 vCPUs (AMD EPYC)."]}